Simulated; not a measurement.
{"formula": "LaZrOSe2", "space_group": "C2/m", "property": "orbital make-up of the electronic states", "method": {"name": "r²SCAN, with Löwdin's projections of the states", "program": "our DFT code", "known_error": "In our tests on 61 crystals, our DFT code and VASP agreed within 0.05 eV on a centre and 1 point on a share nine times in ten, but another choice of orbitals often changes a share by 10 to 60% of itself, and typically moves a centre by 0.1 eV, or by 0.3 for an early metal's d and 0.7 for a metal's p."}, "notes": ["Our DFT code projects the states on free atoms' orbitals, made orthogonal by Löwdin's method, and our own script averages over energy, so counts and shares are approximate.", "The remaining notes are on the crystal's structure and ground state.", "r²SCAN can give a metal moments that are too large, or that the real one lacks, and can choose the wrong order."], "caution": "The crystal's structure or ground state is in some doubt; see the notes after the results.", "values": {"filled_shells": null, "shares_at_the_fermi_level_percent": null}, "structure": {"cell": {"a": 12.16, "b": 3.911, "c": 9.012, "beta": 92.45}, "sites": [["La", "4i", 0.2298, 0, 0.3064], ["Zr", "2a", 0, 0, 0], ["Zr", "2d", 0, 0.5, 0.5], ["O", "4i", 0.3357, 0, 0.5577], ["Se", "4i", 0.0601, 0, 0.7073], ["Se", "4i", 0.354, 0, 0.9383]], "relaxed_in": "r²SCAN", "starting_structure": "a calculated one from the Open Quantum Materials Database"}, "ground_state": {"method": "r²SCAN", "program": "our DFT code", "energy_above_hull_meV_per_atom": 123, "magnetic_order": "ferrimagnetic", "kind_of_order_is_decided_in_this_method": false}, "notes_on_the_results": {"notes": ["A run for this analysis departs from the ground state's: a moment differs by 0.16 μB. So one of the two isn't converged, or they are in different states. For that reason its figures, which follow, don't count as the crystal's values. Filled states per atom, of the shells that this analysis covers, with their centre, and in brackets their mean energies around the 10% and the 90% mark: La 5d, 1.3 electrons at −5.09 eV (−6.54 to −2.33); La 4f, 0.2 electrons at −3.65 eV (−6.03 to −0.37); Zr 4d, 2.5 electrons at −3.74 eV (−6.25 to −0.34); O 2p, 4.8 electrons at −5.71 eV (−6.72 to −4.32); Se 4p, 4.6 electrons at −4.30 eV (−5.88 to −2.78). Energies are from the Fermi level, and states are counted down to −12 eV. A shell may have gaps between its marks, and a little weight in a distant band can pull either one far out. The d shell of La is wide enough to take in part of its neighbours' states, so its count can be too high. The f shell of La is empty in the free atom, so what is counted in it is mixed in from other states, and depends much on the projection.", "A run for this analysis departs from the ground state's: a moment differs by 0.16 μB. So one of the two isn't converged, or they are in different states. For that reason its figures, which follow, don't count as the crystal's values. States at the Fermi level, per eV and per atom of each element: La 5d 0.032, La 4f 0.021, Zr 4d 0.183, O 2p 0.003 and Se 4p 0.015. So the states there are 11% La 5d, 7% La 4f, 64% Zr 4d, 1% O 2p, 10% Se 4p and 5% in other orbitals. The d shell of La is wide enough to take in part of its neighbours' states, so its share can be too high. The f shell of La is empty in the free atom, so its share depends much on the projection. All the states, of both spins, per eV and atom: 0.057 at the Fermi level. Below it they average 0.176 over 0.3 eV and 0.133 over 1.5 eV, and above it 0.290 and 1.214. Averaged over about 0.1 eV, the curve that gives those means has 0.144 at its own Fermi level, so the figures at the Fermi level depend much on how the states are smeared and sampled. Within 1.5 eV of the Fermi level, and averaged over about 0.1 eV, that density is highest (5.67) at the upper end of that range. Unaveraged, it is under 0.002, as in a gap or a very light band, from about −1.62 to −1.22 eV.", "The remaining notes are on the crystal's structure and ground state.", "In its magnetic order, a distortion shifts atoms by up to 0.02 Å, which is averaged out in the structure that is given.", "The ground state's bands, in r²SCAN, touch or overlap only slightly, and that functional can close a real gap."]}, "run_times": {"this_property": ["Our DFT code, r²SCAN single point with density of states (40 atoms, 72 k-points, 440-point k-mesh for the density of states, spin-polarised): 37 min on 16 vCPUs (Intel Xeon).", "Our DFT code, r²SCAN single point with density of states (40 atoms, 216 k-points, 440-point k-mesh for the density of states, spin-polarised): 44 min on 32 vCPUs (Intel Xeon).", "Together these used 34 vCPU-hours."]}}